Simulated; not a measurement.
{"formula": "Na2BiScS4", "space_group": "P2/m", "property": "effective masses", "method": {"name": "r²SCAN without spin–orbit coupling or phonons, as the bare bands' conductivity masses, averaged over each edge's carriers at 300 K", "program": "The DFT code and BoltzTraP2 26.3.1", "known_error": "Without spin–orbit coupling, masses in compounds of Tl, Pb, Bi, Po or At can be far off, and in our tests on two lead chalcogenides were about four times the measured ones or more."}, "notes": ["A carrier's mass is the harmonic mean over directions.", "The distance to the next band is the least at one k-point, among the states within 0.1 eV of the edge.", "Spin–orbit coupling on its heavy atoms can change the masses markedly.", "Coordinates of k are in the reciprocal axes of the conventional cell.", "The remaining notes are on the crystal's structure and ground state.", "Without spin–orbit coupling, the gap in r²SCAN of a compound of Pb, Bi or Po can be far wider than the real one, as it is in PbTe and Bi₂Te₃.", "With spin–orbit coupling a gap in r²SCAN is usually too narrow, so it needn't be nearer the real one than the gap without."], "caution": "Some of these results are doubtful; see the notes after them.", "values": {"electron_mass_mₑ": 1.1, "electron_masses_by_direction_mₑ": {"along b": 0.48, "along [101]": 1.4, "at 3° from [10−1]": 16}, "electron_density_of_states_mass_mₑ": 1.8, "effective_density_of_conduction_states_at_300_K_per_cm3": 6.2e+19, "conduction_bottom_at": "Γ", "distance_to_the_next_conduction_band_eV": 0.28, "hole_mass_mₑ": 0.91, "hole_masses_by_direction_mₑ": {"at 7° from a": 0.39, "along b": 2.0, "at 7° from the normal to the ab plane": 3.9}, "hole_density_of_states_mass_mₑ": 1.8, "effective_density_of_valence_states_at_300_K_per_cm3": 6.1e+19, "valence_top_at": "zone-boundary point k = (0.5, 0, 0)", "distance_to_the_next_valence_band_eV": 0.66}, "structure": {"cell": {"a": 6.835, "b": 3.898, "c": 6.996, "beta": 108.68}, "sites": [["Na", "1a", 0, 0, 0], ["Na", "1e", 0.5, 0.5, 0], ["Bi", "1f", 0, 0.5, 0.5], ["Sc", "1g", 0.5, 0, 0.5], ["S", "2m", 0.2635, 0, 0.7309], ["S", "2n", 0.2757, 0.5, 0.2799]], "relaxed_in": "r²SCAN", "starting_structure": "a calculated one from the Alexandria database"}, "ground_state": {"method": "r²SCAN", "program": "dft", "energy_above_hull_meV_per_atom": 19, "magnetic_order": "none"}, "notes_on_the_results": {"notes": ["With spin–orbit coupling the conduction bottom is at a point near k = (0, 0, 0.33), so the electrons' masses may differ from these."]}, "run_times": {"this_property": ["r²SCAN single point with band energies (8 atoms, 54 k-points, bands at 91 k-points): 8 s on 4 vCPUs (AMD EPYC).", "r²SCAN single point with band energies, 4 runs (8 atoms, 54 k-points): from 6 s (bands at 293 k-points) to 8 s (bands at 320 k-points) on 16 vCPUs (Intel Xeon), summing to 29 s.", "BoltzTraP2, band interpolation and Boltzmann transport (8 atoms, 3 bands, 605 irreducible k-points): 5 s on 4 vCPUs (AMD EPYC).", "Together these used 8.6 vCPU-minutes."]}}